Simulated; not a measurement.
{"formula": "Ba6BiSb2I3", "space_group": "C2/m", "property": "orbital make-up of the electronic states", "method": {"name": "r²SCAN+rVV10, with Löwdin's projections of the states", "program": "our DFT code", "known_error": "In our tests on 61 crystals, our DFT code and VASP agreed within 0.05 eV on a centre and 1 point on a share nine times in ten, but another choice of orbitals often changes a share by 10 to 60% of itself, and typically moves a centre by 0.1 eV, or by 0.3 for an early metal's d and 0.7 for a metal's p."}, "notes": ["Our DFT code projects the states on free atoms' orbitals, made orthogonal by Löwdin's method, and our own script averages over energy, so counts and shares are approximate.", "A shell's centre is the mean energy of the middle 80% of its filled states, over all its element's atoms, and its marks are the means around their 10% and 90% points. Its count includes its share of the bonds, so a formally empty shell has one too.", "Energies are from the valence-band top, and states are counted down to −17 eV. A shell may have gaps between its marks, so its centre is a mean and needn't be a level. Weight in a distant band can pull a mark far out, and the centre too.", "The shares of the highest filled and the lowest empty state are means over any states that are degenerate with them. Those within 0.3 eV can differ, since a flatter band nearby can outweigh that state.", "The rest of the states lies in shells that aren't named, such as most elements' outer s, or in no orbital, as between the atoms. Most metals' empty p shells aren't projected on, so their neighbours' counts and shares take in part of that weight.", "The empty d shell of Ba is projected on for the shares, and not for the counts.", "The d shell of Ba is wide enough to take in part of the neighbours' states, so its weight in the filled states can be too high.", "These states are calculated without spin–orbit coupling, which would split Ba 5p, Bi 6p, I 5p and Sb 5p, and could mix or swap the make-up of the band edges.", "The remaining notes are on the crystal's structure and ground state.", "The ground state's two gaps alone don't show whether spin–orbit coupling has inverted the bands.", "Without spin–orbit coupling, the gap in r²SCAN+rVV10 of a compound of Pb, Bi or Po can be far wider than the real one, as it is in PbTe and Bi₂Te₃.", "With spin–orbit coupling a gap in r²SCAN+rVV10 is usually too narrow, unless the bands are inverted, so it needn't be nearer the real one than the gap without."], "values": {"filled_shells": {"Ba 5p": {"electrons_per_atom": 6.0, "centre_eV": -13.41, "lower_mark_eV": -13.7, "upper_mark_eV": -13.2}, "Bi 6s": {"electrons_per_atom": 1.8, "centre_eV": -8.98, "lower_mark_eV": -9.7, "upper_mark_eV": -8.9}, "Bi 6p": {"electrons_per_atom": 5.0, "centre_eV": -0.44, "lower_mark_eV": -1.1, "upper_mark_eV": -0.1}, "Sb 5s": {"electrons_per_atom": 1.8, "centre_eV": -7.39, "lower_mark_eV": -7.8, "upper_mark_eV": -7.3}, "Sb 5p": {"electrons_per_atom": 5.0, "centre_eV": -0.57, "lower_mark_eV": -1.1, "upper_mark_eV": -0.2}, "I 5p": {"electrons_per_atom": 5.7, "centre_eV": -3.86, "lower_mark_eV": -4.2, "upper_mark_eV": -3.6}}, "shares_within_0.3_eV_of_the_valence_band_top_percent": {"Sb 5p": 34, "Bi 6p": 32, "Ba 5d": 30, "I 5p": 1, "the rest": 3}, "shares_within_0.3_eV_of_the_conduction_band_bottom_percent": {"Ba 5d": 92, "Sb 5p": 1, "I 5p": 1, "Bi 6p": 1, "the rest": 5}, "shares_of_the_highest_filled_state_percent": {"Bi 6p": 66, "Ba 5d": 28, "I 5p": 3, "Sb 5p": 1, "the rest": 2}, "shares_of_the_lowest_empty_state_percent": {"Ba 5d": 96, "the rest": 4}}, "structure": {"cell": {"a": 21.942, "b": 5.07, "c": 10.054, "beta": 102.57}, "sites": [["Ba", "4i", 0.1611, 0, 0.1019], ["Ba", "4i", 0.1736, 0, 0.5661], ["Ba", "4i", 0.4927, 0, 0.764], ["Bi", "2a", 0, 0, 0], ["Sb", "4i", 0.3331, 0, 0.6661], ["I", "2c", 0, 0, 0.5], ["I", "4i", 0.3336, 0, 0.1669]], "relaxed_in": "r²SCAN+rVV10", "starting_structure": "a calculated one from the Alexandria database"}, "ground_state": {"method": "r²SCAN+rVV10", "program": "our DFT code", "energy_above_hull_meV_per_atom": 0, "magnetic_order": "none"}, "notes_on_the_results": {"notes": ["The highest energy at which Ba 5p holds most of the states is −13.05 eV, and the next band begins 4.00 eV above that."]}, "run_times": {"this_property": ["Our DFT code, r²SCAN+rVV10 single point with density of states, 2 runs (12 atoms, 75 k-points, 726-point k-mesh for the density of states): 2.5 to 2.7 min each on 16 vCPUs (Intel Xeon).", "Of these, the runs added for the analysis of the shells (methods run: r²SCAN+rVV10) used 39 vCPU-minutes.", "Of these, the runs added for the analysis of the band edges (methods run: r²SCAN+rVV10) used 43 vCPU-minutes.", "A calculation may also rest on runs that weren't added for it."]}}